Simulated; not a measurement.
{"formula": "Rb2MoO4", "space_group": "Pnma", "property": "band gap under pressure", "method": {"name": "r²SCAN, from cells of slightly less and more volume with the shape and atoms relaxed, at 0 K", "program": "dft", "known_error": "In our tests of r²SCAN on nine mostly stiff crystals without moments, the gap's dE/d ln V was on average 1.0 eV from the measured one and its dE/dP 7 meV per GPa, though a soft crystal's error per GPa can be many times that."}, "notes": ["The remaining notes are on the crystal's structure and ground state.", "A real form can lie above another if it is made at high pressure or temperature. DFT can also misrank two forms, as r²SCAN puts rutile above anatase, and hcp Co above bcc.", "In a wide-gap oxide of Ti, V, Nb, Ta, Mo or W, the gap in r²SCAN is typically 0 to 15% below the measured edge of absorption, by our tests."], "caution": "Some of these results are doubtful; see the notes after them.", "values": {"gap_slope_with_pressure_meV_per_GPa": 11.9, "gap_slope_with_log_volume_eV": -0.26, "least_direct_gap_slope_with_log_volume_eV": -0.26, "hydrostatic_bulk_modulus_GPa": 21.7}, "structure": {"cell": {"a": 8.115, "b": 6.341, "c": 11.11}, "sites": [["Rb", "4c", 0.0006, 0.25, 0.2078], ["Rb", "4c", 0.3364, 0.25, 0.925], ["Mo", "4c", 0.282, 0.25, 0.5806], ["O", "4c", 0.1892, 0.25, 0.4357], ["O", "4c", 0.4985, 0.25, 0.5678], ["O", "8d", 0.2154, 0.0222, 0.6586]], "relaxed_in": "r²SCAN", "starting_structure": "a calculated one from the Materials Project"}, "ground_state": {"method": "r²SCAN", "program": "dft", "energy_above_hull_meV_per_atom": 7, "band_gap_eV": 5.04, "magnetic_order": "none"}, "notes_on_the_results": {"notes": ["With 2% less and more volume (steps of 0.02 in ln V), and the shape and atoms relaxed, the pressure changes by +0.47 and −0.40 GPa, which is a bulk modulus of 21.7 GPa. Each 1% of volume changes a by 0.28%, b by 0.53% and c by 0.18%.", "The r²SCAN gap changes by +5 meV when squeezed and by −5 meV when stretched, so dE/d ln V is −0.26 eV and dE/dP is 11.9 meV per GPa.", "The gap stays direct, so the least direct gap has nearly the same slope.", "Its elastic constants didn't settle whether the structure is mechanically stable, and these results are for it with its symmetry kept.", "A slope of under 1 eV in the volume is within the method's error, so even its sign is unsure.", "The remaining notes are on the crystal's structure and ground state.", "The crystal lies 7 meV per atom above another structure of this formula, a measured one (COD 2107023) in space group C2/m."]}, "run_times": {"this_property": ["r²SCAN relaxation in a fixed cell, 8 runs (28 atoms, 72 k-points): from 15 s (3 steps) to 54 s (4 steps) on 16 vCPUs, summing to 5.0 min.", "r²SCAN single point with band energies, 3 runs (28 atoms, bands at 33 k-points): from 8 s (16 k-points) to 17 s (18 k-points) on 16 vCPUs, summing to 35 s.", "Together these used 90 vCPU-minutes."]}}